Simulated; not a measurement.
{"formula": "CuGaCr4S8", "space_group": "F-43m", "property": "electronic permittivity and Born charges", "method": {"name": "HSE06 perturbation theory, with the ions held, on the structure from r²SCAN, in its magnetic order and averaged over that order's domains", "program": "dft", "known_error": "In our tests of HSE06 on 15 magnetic insulators, beside four in which it gave no value or didn't finish, the electronic permittivity was typically 6% from the measured one, and no crystal's mean error was much over 10%, except in two compounds of Eu, whose values were 20 and 51% too high."}, "notes": ["The indices and the reflectance, at normal incidence, hold well below the gap and above the vibrations, and the polarisability is by Clausius and Mossotti's relation.", "Tensors have x along a and y in the plane of a and b, and a Born tensor is that of the atom at its site's listed position, with a row for each direction of the field. An element's sites are numbered in the structure's order.", "The structure's stability wasn't tested in HSE06.", "The remaining notes are on the crystal's structure and ground state.", "r²SCAN can choose the wrong magnetic order, or give one to a crystal that really has none."], "caution": "Some of these results are doubtful; see the notes after them.", "values": {"electronic_permittivity": 8.16, "refractive_index": 2.86, "principal_refractive_indices": [2.856, 2.856, 2.856], "birefringence": 0.0, "reflectance_below_the_gap": 0.232, "electronic_polarisability_Å3_per_formula_unit": 41.3, "electronic_permittivity_tensor": [[8.16, 0, 0], [0, 8.16, 0], [0, 0, 8.16]], "born_charges_e": [{"site": "Cu", "mean": 0.64}, {"site": "Ga", "mean": 3.08}, {"site": "Cr", "mean": 2.22, "tensor": [[2.22, 0.49, 0.49], [0.49, 2.22, 0.49], [0.49, 0.49, 2.22]]}, {"site": "S1", "mean": -1.88, "tensor": [[-1.88, -0.22, -0.22], [-0.22, -1.88, -0.22], [-0.22, -0.22, -1.88]]}, {"site": "S2", "mean": -1.26, "tensor": [[-1.26, 0.15, 0.15], [0.15, -1.26, 0.15], [0.15, 0.15, -1.26]]}]}, "structure": {"cell": {"a": 9.942}, "sites": [["Cu", "4a", 0, 0, 0], ["Ga", "4c", 0.25, 0.25, 0.25], ["Cr", "16e", 0.6283, 0.6283, 0.6283], ["S", "16e", 0.3831, 0.3831, 0.3831], ["S", "16e", 0.8669, 0.8669, 0.8669]], "relaxed_in": "r²SCAN", "starting_structure": "a calculated one from the Materials Project"}, "ground_state": {"method": "r²SCAN", "program": "dft", "energy_above_hull_meV_per_atom": 0, "magnetic_order": "antiferromagnetic"}, "notes_on_the_results": {"notes": ["Where the gap without exact exchange is narrow or closed, as it is here, HSE06's electronic permittivity can be far off.", "The remaining notes are on the crystal's structure and ground state.", "Without a U, the gap in r²SCAN of a compound with moments on an open d shell can be several times too narrow."]}, "run_times": {"this_property": ["HSE06 single point (28 atoms, 3×3×3 k-mesh, spin-polarised): 93 s on 16 vCPUs (AMD EPYC).", "HSE06 DFPT permittivity and Born charges with their ground state (28 atoms, 3×3×3 k-mesh, further k-points of its own for the field's response, spin-polarised): 31 min on 32 vCPUs (AMD EPYC).", "Together these used 17 vCPU-hours."]}}